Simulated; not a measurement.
{"formula": "Bi6AuO12", "space_group": "R-3", "property": "Mössbauer parameters", "of": {"nucleus": "197Au"}, "method": {"name": "r²SCAN", "program": "dft", "known_error": "Those of linear gold(I) were 11 to 38% too small, and those of square-planar gold(III) up to 1.9 mm/s off, most of all where the measured one is near zero. These runs use the DFT code's usual PAW data, as the ground state did."}, "notes": ["The hyperfine field rests on the calculated magnetic order, leaves out its orbital and dipolar parts, which can be as large, and isn't given as a value. It has hardly been tested at this nucleus, and may be several times off.", "Spin–orbit coupling is left out, which can move the gradients at and beside Bi and Au. In our tests it moved some heavy elements' by next to nothing, and Bi's in Bi₂Se₃ by over half.", "The gradients are those of the magnetic state, whose order, uneven filling of the orbitals or slight distortion can give a site a gradient or an asymmetry that the structure's symmetry forbids.", "The remaining notes are on the crystal's structure and ground state.", "Without a U, r²SCAN can turn an insulating oxide or halide with moments into a metal.", "r²SCAN can give a metal moments that are too large, or that the real one lacks, and can choose the wrong order."], "values": {"sites": {"Au": {"isomer_shift_mm_per_s": null, "quadrupole_splitting_mm_per_s": 0.22, "Vzz_1e21_V_per_m2": 2.11, "asymmetry": 0, "Vzz_axis": "along c", "contact_hyperfine_field_T": null}}}, "structure": {"cell": {"a": 10.279, "c": 9.402}, "sites": [["Bi", "18f", 0.0487, 0.2449, 0.6586], ["Au", "3a", 0, 0, 0], ["O", "18f", 0.0392, 0.2058, 0.3895], ["O", "18f", 0.0471, 0.1855, 0.8856]], "relaxed_in": "r²SCAN", "starting_structure": "a calculated one from the Alexandria database"}, "ground_state": {"method": "r²SCAN", "program": "dft", "energy_above_hull_meV_per_atom": 103, "magnetic_order": "ferromagnetic"}, "notes_on_the_results": {"notes": ["The parameters are for atoms at rest. Velocities are for the γ ray of 77.3 keV. The splitting has the sign of eQVzz, for the ground level's tabulated quadrupole moment Q of +547 mb (Stone, IAEA, INDC(NDS)-0833, 2021).", "At Au the isomer shift comes out as +0.64 mm/s.", "At Au the calculation gives a contact hyperfine field of −12.9 T, counted as positive along the crystal's net spin moment.", "By Löwdin's projections in the DFT code, Au's d orbitals hold 8.58 electrons, and dxy + dx²−y² − (dxz + dyz)/2 − dz² is −0.07, with z along the axis of Vzz. These counts move charge from anions to cations, so they compare only between sites with like neighbours, and to about 0.03 electron. A positive imbalance makes Vzz more positive, but uneven p orbitals, which aren't counted, often outweigh it.", "The isomer shift is against a source in Pt, from the density at the nucleus by a straight line that is fitted to the measured shifts of 12 sites. It misses those by nearly a fifth of their range, so the shift isn't given as a value.", "The remaining notes are on the crystal's structure and ground state.", "The ground state's Fermi level lies about 0.1 eV below a gap of about 1.1 eV, with 1 hole between them for every 19 atoms."]}, "run_times": {"this_property": ["r²SCAN single point with electric field gradients (19 atoms, 800 k-points, spin-polarised): 3.2 min on 16 vCPUs (Intel Xeon).", "r²SCAN single point with electric field gradients on a coarser k-mesh as a check (19 atoms, 325 k-points, spin-polarised): 77 s on 16 vCPUs (Intel Xeon).", "r²SCAN single point (19 atoms, 325 k-points, spin-polarised): 60 s on 16 vCPUs (Intel Xeon).", "Together these used 87 vCPU-minutes."]}}